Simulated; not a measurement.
{"formula": "CaCu4P2", "space_group": "P4_2/mnm", "property": "phonon spectrum", "method": {"name": "harmonic phonons by finite displacements in r²SCAN", "program": "The DFT code for the forces and phonopy 4.13 for the interpolation, with our own scripts for the force constants and sums", "known_error": "In our tests on crystals that r²SCAN makes metals without moments, the entropy at 298 K was typically 2% from the measured one and at worst 13% too low (13 crystals), the highest optical frequency at Γ, without any longitudinal shift, typically 4% and at worst 14% (14), and the zone's boundary wasn't tested."}, "notes": ["The force constants are from frozen waves at 7 distinct wavevectors, on a superlattice that is at least 15 Å across.", "The electrons are smeared by 0.15 eV, which weakens any anomaly that comes from the Fermi surface.", "The sums over the modes are given whether or not the crystal survives to each temperature, and leave out anharmonicity, thermal expansion and the electrons' part.", "The k-points can move a metal's low modes far: in our tests a denser mesh raised one by half in one metal, and made a large imaginary one real in another.", "An instability that the Fermi surface causes between the calculated wavevectors could be missed, as could a weak one to a uniform strain.", "The Debye temperature is that of a Debye spectrum with the same mean frequency, and can lie far from the usual one, which rests on the sound waves.", "The dispersion's lines are in the reciprocal axes of the conventional cell, and run from Γ up to the wave that doubles the primitive cell. A point with * is interpolated, which is least sure for the lowest branches, and can make a real mode imaginary."], "caution": "The crystal's structure or ground state is in some doubt; see the notes after the results.", "structure": {"cell": {"a": 7.256, "c": 3.769}, "sites": [["Ca", "2a", 0, 0, 0], ["Cu", "8i", 0.1639, 0.5834, 0], ["P", "4f", 0.2805, 0.2805, 0]], "relaxed_in": "r²SCAN", "starting_structure": "a calculated one from the Materials Project"}, "values": {"has_imaginary_modes": false, "highest_frequency_cm-1": 347, "optical_frequencies_at_gamma_cm-1": [92, 96, 108, 108, 110, 110, 113, 121, 121, 131, 132, 132, 137, 139, 139, 145, 153, 153, 158, 178, 181, 184, 187, 187, 192, 231, 231, 272, 274, 288, 288, 288, 290, 290, 291, 310, 314, 315, 315], "frequencies_at_zone_boundary_cm-1": {"X": [66, 66, 66, 66, 105, 105, 112, 112, 114, 114, 118, 118, 121, 121, 128, 128, 146, 146, 150, 150, 166, 166, 168, 168, 182, 182, 202, 202, 211, 211, 283, 283, 286, 286, 296, 296, 302, 302, 307, 307, 310, 310], "M": [80, 80, 82, 82, 86, 86, 93, 93, 122, 122, 123, 123, 126, 126, 132, 132, 143, 143, 148, 148, 166, 166, 170, 170, 183, 183, 189, 189, 225, 225, 280, 280, 291, 291, 297, 297, 302, 302, 304, 304, 308, 308], "A": [98, 98, 102, 102, 106, 106, 111, 111, 119, 119, 123, 123, 126, 126, 130, 130, 136, 136, 159, 159, 161, 161, 172, 172, 196, 196, 197, 197, 214, 214, 272, 272, 291, 291, 293, 293, 301, 301, 340, 340, 346, 346], "R": [102, 102, 104, 104, 106, 106, 110, 110, 119, 119, 120, 120, 131, 131, 135, 135, 137, 137, 153, 153, 167, 167, 172, 172, 188, 188, 196, 196, 234, 234, 263, 263, 292, 292, 300, 300, 302, 302, 340, 340, 347, 347], "Z": [104, 104, 106, 106, 109, 109, 114, 114, 123, 123, 124, 124, 126, 126, 134, 134, 145, 145, 145, 145, 162, 162, 183, 183, 195, 195, 202, 202, 214, 214, 283, 283, 290, 290, 298, 298, 299, 299, 340, 340, 347, 347]}, "dispersion_cm-1": {"(ζ, 0, 0)": {"ζ = 0": [0, 0, 0, 92, 96, 108, 108, 110, 110, 113, 121, 121, 131, 132, 132, 137, 139, 139, 145, 153, 153, 158, 178, 181, 184, 187, 187, 192, 231, 231, 272, 274, 288, 288, 288, 290, 290, 291, 311, 314, 315, 315], "ζ = 1/4*": [36, 36, 61, 87, 88, 107, 109, 110, 112, 119, 120, 120, 122, 129, 129, 135, 141, 142, 148, 156, 156, 157, 176, 179, 180, 184, 192, 199, 220, 224, 276, 277, 287, 289, 292, 293, 294, 297, 308, 311, 313, 314], "ζ = 1/2": [66, 66, 66, 66, 105, 105, 112, 112, 114, 114, 118, 118, 121, 121, 128, 128, 146, 146, 150, 150, 166, 166, 168, 168, 182, 182, 202, 202, 211, 211, 283, 283, 286, 286, 296, 296, 302, 302, 307, 307, 310, 310]}, "(ζ, ζ, 0)": {"ζ = 0": [0, 0, 0, 92, 96, 108, 108, 110, 110, 113, 121, 121, 131, 132, 132, 137, 139, 139, 145, 153, 153, 158, 178, 181, 184, 187, 187, 192, 231, 231, 272, 274, 288, 288, 288, 290, 290, 291, 311, 314, 315, 315], "ζ = 1/4*": [46, 49, 84, 87, 87, 99, 100, 110, 114, 117, 120, 122, 122, 129, 132, 132, 143, 143, 148, 154, 160, 160, 172, 179, 181, 183, 188, 205, 208, 228, 276, 280, 289, 290, 293, 294, 297, 299, 306, 309, 311, 313], "ζ = 1/2": [80, 80, 82, 82, 86, 86, 93, 93, 122, 122, 123, 123, 126, 126, 132, 132, 143, 143, 148, 148, 166, 166, 170, 170, 183, 183, 189, 189, 225, 225, 280, 280, 291, 291, 297, 297, 302, 302, 304, 304, 308, 308]}, "(0, 0, ζ)": {"ζ = 0": [0, 0, 0, 92, 96, 108, 108, 110, 110, 113, 121, 121, 131, 132, 132, 137, 139, 139, 145, 153, 153, 158, 178, 181, 184, 187, 187, 192, 231, 231, 272, 274, 288, 288, 288, 290, 290, 291, 311, 314, 315, 315], "ζ = 1/4*": [66, 66, 104, 105, 107, 110, 110, 115, 115, 116, 116, 128, 128, 128, 131, 138, 142, 143, 143, 155, 159, 159, 167, 184, 184, 184, 205, 209, 222, 222, 270, 286, 290, 290, 292, 299, 302, 302, 307, 325, 325, 331], "ζ = 1/2": [104, 104, 106, 106, 109, 109, 114, 114, 123, 123, 124, 124, 126, 126, 134, 134, 145, 145, 145, 145, 162, 162, 183, 183, 195, 195, 202, 202, 214, 214, 283, 283, 290, 290, 298, 298, 299, 299, 340, 340, 347, 347]}}, "density_of_states": {"bin_width_cm-1": 20, "percent_of_modes": [0, 0, 1, 2, 6, 16, 15, 10, 8, 8, 4, 2, 0, 4, 11, 9, 3, 2]}, "mean_frequency_cm-1": 187, "mean_frequency_by_element_cm-1": {"Ca": 209, "Cu": 138, "P": 275}, "debye_temperature_of_the_mean_frequency_K": 359, "widest_gap_cm-1": 28, "branch_groups": [{"branches": 30, "range_cm-1": [0, 234], "kinetic_energy_percent": {"Cu": 76, "Ca": 17}}, {"branches": 12, "range_cm-1": [262, 347], "kinetic_energy_percent": {"P": 82}}], "zero_point_energy_meV_per_atom": 34.8, "vibrational_free_energy_meV_per_atom": {"50 K": 35, "100 K": 32, "200 K": 15, "298 K": -12, "600 K": -138, "1000 K": -363}, "vibrational_entropy_J_per_K_mol_atoms": {"50 K": 2.3, "100 K": 9.4, "200 K": 22.0, "298 K": 30.8, "600 K": 47.6, "1000 K": 60.2}, "isochoric_heat_capacity_J_per_K_mol_atoms": {"50 K": 6.0, "100 K": 14.5, "200 K": 21.2, "298 K": 23.1, "600 K": 24.5, "1000 K": 24.8}, "isochoric_specific_heat_at_298_K_J_per_g_K": 0.454, "mean_on_site_force_constant_N_per_m": {"Ca": 109, "Cu": 79, "P": 146}, "rms_displacement_along_one_axis_at_298_K_Å": {"Ca": 0.078, "Cu": 0.091, "P": 0.076}, "rms_displacement_along_one_axis_at_0_K_Å": {"Ca": 0.047, "Cu": 0.046, "P": 0.047}, "rms_displacement_by_axis_at_298_K_Å": {"Ca": {"c": 0.078, "perpendicular to c": 0.077}, "Cu": {"c": 0.092, "perpendicular to c": 0.091}, "P": {"c": 0.07, "perpendicular to c": 0.078}}}, "ground_state": {"method": "r²SCAN", "program": "dft", "energy_above_hull_meV_per_atom": 0, "magnetic_order": "none"}, "notes_on_the_results": {"notes": ["The zone's boundary is listed only where a wave doubles the cell. The softest mode there has 79% of its kinetic energy on Cu and 15% on P, and moves the atoms mostly perpendicular to c. Cu moves furthest.", "The remaining notes are on the crystal's structure and ground state.", "Learned potentials relaxed some other structures of this formula and put them higher, and DFT didn't calculate them, so one may still be lower."]}, "run_times": {"this_property": ["r²SCAN single point (14 atoms, 512 k-points): 24 s on 4 vCPUs (AMD EPYC).", "r²SCAN single point, 43 runs: from 31 s (14 atoms, 512 k-points) to 6.1 min (56 atoms, 128 k-points) on 16 vCPUs, summing to 90 min.", "phonopy, phonon spectrum and thermal properties from given force constants (14 atoms): 1 s on 4 vCPUs (AMD EPYC).", "phonopy, phonon density of states from given force constants (14 atoms): 1 s on 4 vCPUs (AMD EPYC).", "phonopy, phonon dispersion from given force constants (14 atoms): 1 s on 4 vCPUs (AMD EPYC).", "Together these used 24 vCPU-hours."]}}